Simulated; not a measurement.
{"formula": "BaSrS2", "space_group": "P4/nmm", "property": "lattice thermal conductivity", "of": {"temperature_K": 300}, "method": {"name": "the phonons' Boltzmann equation with three-phonon, four-phonon and isotope scattering, and wave-like tunnelling between branches, on forces from r²SCAN+rVV10", "program": "The DFT code, phono3py 4.13 and FourPhonon 1.3, with our own scripts for the force constants", "known_error": "In our test of r²SCAN near 300 K on 44 crystals that are bonded in three dimensions, it lay typically 13% above single crystals' measured values and 50% above polycrystals', and one in ten was off by a factor of 2."}, "notes": ["Ba and Sr are ordered here on sites with like surroundings, over which a real sample may mix them at random. The conductivity is the ordered model's. Scattering by disorder is left out, so the disordered alloy's may be several times lower, above all where it mixes unlike masses.", "The conductivity is a mean over directions, for the perfect lattice as it is at 0 K, whether or not that survives to this temperature.", "The force constants were fitted to the forces in 90 randomly displaced supercells, with Born charges found by perturbation theory with r²SCAN.", "The strongest bonds set the cubic forces' share, which says little of a loosely held atom.", "The carriers' medians are weighted by the heat that each mode carries, and that of the free path needn't be the product of the other two. These medians follow whichever modes still carry the heat, so more scattering can raise them.", "Branches are counted from the lowest at each wavevector.", "The phonons' mesh has 1,445 wavevectors, and a listed mode's share of the heat is that of all its equivalent wavevectors together. The modes nearest Γ also stand for the longer waves that the mesh misses, so their shares, and those of the lowest frequencies, depend on the mesh.", "Tunnelling between branches is in the conductivity, and is left out of the shares of the heat and of the medians.", "An element's sites are numbered in the order in which the structure lists them.", "Wavevectors q are in the reciprocal axes of the conventional cell.", "The remaining notes are on the crystal's structure and ground state.", "The gap in r²SCAN+rVV10 is typically 20 to 30% too narrow, by our tests."], "caution": "The crystal's structure or ground state is in some doubt; see the notes after the results.", "structure": {"origin_choice": 2, "cell": {"a": 4.404, "c": 12.399}, "sites": [["Ba", "2c", 0.25, 0.25, 0.1291], ["Sr", "2c", 0.25, 0.25, 0.6209], ["S", "2c", 0.25, 0.25, 0.3815], ["S", "2c", 0.25, 0.25, 0.8672]], "relaxed_in": "r²SCAN+rVV10", "starting_structure": "a calculated one from the Open Quantum Materials Database"}, "values": {"conductivity_W_per_m_K": 5.3, "conductivity_by_axis_W_per_m_K": {"a": 6.0, "b": 6.0, "c": 4.0}, "isotopically_pure_conductivity_W_per_m_K": 5.4, "conductivity_in_100_nm_grains_W_per_m_K": 3.1, "conductivity_by_axis_within_one_100_nm_grain_W_per_m_K": {"a": 3.5, "b": 3.5, "c": 2.2}, "frequency_below_which_heat_is_carried_in_100_nm_grains_cm-1": {"50%": 66, "90%": 124}, "percent_of_heat_by_the_lowest_three_branches_in_100_nm_grains": 50, "lattice_thermal_diffusivity_mm2_per_s": 4.0, "isochoric_heat_capacity_MJ_per_m3_K": 1.32, "heat_carriers": {"median_free_path_nm": 44, "median_speed_km_per_s": 2.2, "median_lifetime_ps": 20, "percent_of_heat_capacity_that_carries_half_the_heat": 1.4}, "frequency_below_which_heat_is_carried_cm-1": {"50%": 46, "90%": 108}, "percent_of_heat_by_frequency_cm-1": {"0 to 20": 21, "20 to 40": 24, "40 to 60": 18, "60 to 80": 16, "80 to 100": 9, "100 to 120": 6, "120 to 140": 4, "over 140": 3}, "percent_of_heat_by_branch": {"1": 37, "2": 17, "3": 13, "4": 5, "5": 5, "6": 3, "7 to 24": 19}, "modes_that_carry_the_most_heat": [{"branch": 1, "at": "q = (1/17, 0, 0)", "equivalent_wavevectors": 4, "frequency_cm-1": 10, "speed_km_per_s": 2.3, "lifetime_ps": 680, "percent_of_heat": 5.5}, {"branch": 1, "at": "q = (1/17, 1/17, 1/5)", "equivalent_wavevectors": 8, "frequency_cm-1": 19, "speed_km_per_s": 2.3, "lifetime_ps": 270, "percent_of_heat": 3.6}, {"branch": 1, "at": "q = (1/17, 1/17, 0)", "equivalent_wavevectors": 4, "frequency_cm-1": 14, "speed_km_per_s": 2.2, "lifetime_ps": 510, "percent_of_heat": 3.5}, {"branch": 2, "at": "q = (1/17, 1/17, 0)", "equivalent_wavevectors": 4, "frequency_cm-1": 14, "speed_km_per_s": 2.2, "lifetime_ps": 380, "percent_of_heat": 2.6}, {"branch": 3, "at": "q = (1/17, 0, 0)", "equivalent_wavevectors": 4, "frequency_cm-1": 21, "speed_km_per_s": 4.6, "lifetime_ps": 74, "percent_of_heat": 2.4}, {"branch": 1, "at": "q = (0, 0, 1/5)", "equivalent_wavevectors": 2, "frequency_cm-1": 12, "speed_km_per_s": 2.3, "lifetime_ps": 430, "percent_of_heat": 2.1}, {"branch": 2, "at": "q = (0, 0, 1/5)", "equivalent_wavevectors": 2, "frequency_cm-1": 12, "speed_km_per_s": 2.3, "lifetime_ps": 430, "percent_of_heat": 2.1}, {"branch": 1, "at": "q = (2/17, 1/17, 0)", "equivalent_wavevectors": 8, "frequency_cm-1": 23, "speed_km_per_s": 2.2, "lifetime_ps": 190, "percent_of_heat": 2.0}], "heat_capacity_weighted_anharmonic_linewidth_percent_of_frequency": 1.9, "cubic_forces_at_classical_thermal_displacements_percent_of_harmonic": 18, "four_phonon_percent_of_heat_carrying_phonons_scattering": 7, "tunnelling_percent_of_conductivity": 2}, "ground_state": {"method": "r²SCAN+rVV10", "program": "dft", "energy_above_hull_meV_per_atom": 25, "magnetic_order": "none"}, "notes_on_the_results": {"notes": ["The conductivity would be 8% higher without four-phonon scattering, and unchanged in the relaxation-time approximation.", "Our own correction for the longest sound waves, which phono3py's mesh samples poorly, gives 10% of the conductivity.", "The grains' walls are taken to scatter every phonon. The conductivity in grains includes 0.11 W/(m K) of tunnelling, which was calculated again with the walls' scattering added to the modes' widths. The values by axis within one grain include tunnelling.", "By the fitted force constants, the lowest optical mode at Γ is 50 cm⁻¹, moving the atoms mostly perpendicular to c, with 71% of its kinetic energy on Ba, 17% on S (14% on S2) and 13% on Sr; and the lowest mode of the waves that double the cell, at Z, is 30 cm⁻¹, moving the atoms mostly perpendicular to c, with 76% of its kinetic energy on Ba and 18% on S (16% on S2). Under 40 cm⁻¹ the fit can be off by tens of cm⁻¹, and can hide a weak instability. A mode can be low because its atoms are heavy, so these shares needn't show which atom is held most loosely.", "A separate calculation of its harmonic spectrum, by frozen waves, found no imaginary mode at its own wavevectors.", "The remaining notes are on the crystal's structure and ground state.", "Another structure of this formula, one from Alexandria in space group R-3m, lies 12 meV per atom below the crystal."]}, "run_times": {"this_property": ["Drawing of randomly displaced supercells: 1 s on 4 vCPUs (AMD EPYC).", "r²SCAN+rVV10 single point, 94 runs: from 6 s (24 atoms, 12 k-points) to 16 s (40 atoms, 18 k-points) on 16 vCPUs (AMD EPYC), summing to 14 min.", "r²SCAN DFPT permittivity and Born charges with their ground state (8 atoms, 72 k-points, further k-points of its own for the field's response): 15 s on 16 vCPUs (AMD EPYC).", "phono3py and FourPhonon, phonon Boltzmann transport with three-phonon scattering and randomly sampled four-phonon processes, after a fit of force constants to given forces (8 atoms, 1,445 three-phonon q-points): 3.2 min on 16 vCPUs (Intel Xeon).", "Together these used 4.7 vCPU-hours."]}}